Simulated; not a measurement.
{"formula": "Ba2Ag4SnGe3", "space_group": "P-4m2", "property": "plasma frequency and Fermi velocity", "method": {"name": "r²SCAN", "program": "The DFT code and BoltzTraP2 26.3.1", "known_error": "In our tests on 28 metals, its plasma frequencies missed the measured ones by 13% in the median and were mostly too high, most of all in the magnets Fe and FeSn, at 1.7 and 2.6 times the measured."}, "notes": ["BoltzTraP2 interpolated the bands from 544 irreducible k-points. The sums over the Fermi surface are at 300 K, without spin–orbit coupling. The plasma frequency is Drude's, unscreened. All electrons are taken to have one mean free path λ, which isn't calculated. Correlations that make electrons heavier are left out."], "values": {"plasma_frequency_eV": 4.75, "rms_fermi_velocity_1e5_m_per_s": 6.87, "resistivity_times_mean_free_path_1e-16_ohm_m2": 15.3, "lowest_plasma_frequency_eV": 3.74, "highest_plasma_frequency_eV": 5.19, "resistivity_times_mean_free_path_along_best_axis_1e-16_ohm_m2": 12.8, "resistivity_times_mean_free_path_along_worst_axis_1e-16_ohm_m2": 25.0}, "structure": {"cell": {"a": 4.632, "c": 11.185}, "sites": [["Ba", "2g", 0, 0.5, 0.2405], ["Ag", "1a", 0, 0, 0], ["Ag", "1b", 0.5, 0.5, 0], ["Ag", "2g", 0, 0.5, 0.6402], ["Sn", "1c", 0.5, 0.5, 0.5], ["Ge", "1d", 0, 0, 0.5], ["Ge", "2g", 0, 0.5, 0.8773]], "relaxed_in": "r²SCAN", "starting_structure": "a calculated one from the Alexandria database"}, "ground_state": {"method": "r²SCAN", "program": "dft", "energy_above_hull_meV_per_atom": 80, "magnetic_order": "none"}, "notes_on_the_results": {"notes": ["The plasma frequency is 5.19 eV in the ab plane and 3.74 along c, with a root mean square of 4.75. On their own k-mesh, these sums have 0.44 states per eV and atom at the Fermi level.", "The resistivity times λ is 12.8 × 10⁻¹⁶ Ω m² in the ab plane and 25.0 along c, with a harmonic mean of 15.3."]}, "run_times": {"this_property": ["r²SCAN single point with band energies (10 atoms, 196 k-points, bands at 40 k-points): 44 s on 4 vCPUs (Intel Xeon).", "r²SCAN single point with band energies, 6 runs (10 atoms, 196 k-points): from 13 s (bands at 92 k-points) to 39 s (bands at 320 k-points) on 16 vCPUs (AMD EPYC), summing to 3.0 min.", "BoltzTraP2, band interpolation and Boltzmann transport, 4 runs (10 atoms): from 5 s (5 bands, 40 irreducible k-points) to 9 s (6 bands, 544 irreducible k-points) on 4 vCPUs (Intel Xeon), summing to 24 s.", "Together these used 53 vCPU-minutes."]}}